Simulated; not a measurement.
{"material": "amorphous Al₀.₈Sc₀.₂O₁.₀₉N₀.₂₇ on GaN", "family": "amorphous insulators on GaN and silicon carbide", "design": {"channel": "GaN", "host": "Al", "guest": "Sc", "share": 0.2, "nitrogen": 0.2}, "what": "one periodic stack of amorphous Al₀.₈Sc₀.₂O₁.₀₉N₀.₂₇ and GaN(0001), with two interfaces", "formula": "Al44Ga120Sc11H18N137O66", "method": "Quenched from the melt with the learned potential PET-MAD, and partly relaxed in r²SCAN with the channel's inner planes held. The barriers use this stack's line-up, HSE06 edges for the channel, and dielectric-dependent PBE0 edges for the vibrating glass. The channel is two mirrored halves, whose backs are capped with hydrogen and face each other across a gap.", "check_against_measurements": {"summary": "Barriers for holes were compared with 18 photoemission values from three groups, mostly of simple oxides on GaN. A change of insulator within one group's values was 0.63 eV off, against 1.03 eV for predicting no change, but among the metal oxides alone it was hardly better than predicting no change. Barriers for electrons failed the same check (1.6 eV off, no better than no change), and oxynitrides, the interface's own dipole and the other properties are unchecked.", "properties": {"barrier for holes": {"bar": "missed, with an error in a change of 0.63 eV, where 0.5 was allowed and predicting no change gives 1.03", "least_change_taken_as_resolved": "0.65 eV"}}, "failed": {"barrier for electrons": "an error in a change of 1.63 eV, against a bar of 0.50 and 1.60 for predicting no change"}}, "known_limit": "Against 12 measured cases on GaN and SiC, ten of this method's conduction edges were within about 0.8 eV, as often high as low. MgO's was about 3 eV too low, and that of an oxide of Al and Ti 1.5 eV too high. So a change in the barrier for electrons between insulators was no better than predicting none.", "caveats": ["By our own rule, a cell is partly crystallised if its cations' strongest Bragg peak is over half a perfect crystal's. Glassy ones have 0.15 to 0.4 of it, and some lie between.", "The hybrid's gaps of these glasses can miss those of real films by about 2 eV either way. Silica's is 9.9 eV against a measured 8.9 (Afanas'ev and Stesmans, 2000), and MgO's barriers on GaN are 2.3 eV for holes and 0.1 for electrons, against a measured 1.2 and 2.8 (Supardan and colleagues, 2019)."], "against_photoemission": "This very pair wasn't compared. In the check's Al₂O₃ on GaN, the insulator's conduction edge over the channel's valence edge is 0.13 eV above the median of 3 series of measurements (whose values span 0.8 eV), and the barrier for holes is within 0.1 eV of the median of 2 series of measurements (whose values span 0.8 eV). Nitrogen moves the valence edge, and this design may miss by another amount.", "quench_ps": 13.8, "partly_crystallised": false, "strongest_bragg_peak_of_the_cations": 0.2, "barriers_ev": {"electrons": 1.84, "holes": 0.666}, "r2scan_gap_at_one_k_point_ev": 1.498, "largest_force_left_ev_angstrom": 0.029, "structure_from_learned_potential": {"lattice_angstrom": [[9.567, 5.524, 0.0], [-9.567, 5.524, 0.0], [0.0, 0.0, 47.551]], "sites_fractional": [["Ga", 0.0044, 0.4998, 0.5879], ["Ga", 0.1736, 0.8386, 0.5881], ["Ga", 0.006, 0.0019, 0.5867], ["Ga", 0.1688, 0.3351, 0.5903], ["Ga", 0.3387, 0.6729, 0.5883], ["Ga", 0.3378, 0.1704, 0.591], ["Ga", 0.5025, 0.5033, 0.5905], ["Ga", 0.6712, 0.8414, 0.5936], ["Ga", 0.5022, 0.0033, 0.592], ["Ga", 0.6693, 0.3355, 0.5884], ["Ga", 0.8325, 0.6735, 0.5898], ["Ga", 0.8411, 0.1697, 0.5893], ["N", 0.1692, 0.6694, 0.5759], ["N", 0.3386, 0.005, 0.5761], ["N", 0.173, 0.171, 0.5757], ["N", 0.3363, 0.5033, 0.5766], ["N", 0.5059, 0.8399, 0.577], ["N", 0.5036, 0.3376, 0.5764], ["N", 0.6667, 0.6723, 0.5773], ["N", 0.8366, 0.0014, 0.5763], ["N", 0.6715, 0.1681, 0.577], ["N", 0.837, 0.5057, 0.5774], ["N", 0.0031, 0.8327, 0.5758], ["N", 0.0038, 0.3353, 0.5751], ["Ga", 0.1672, 0.6671, 0.5349], ["Ga", 0.3349, 0.0014, 0.5354], ["Ga", 0.1684, 0.168, 0.5352], ["Ga", 0.3337, 0.5001, 0.5356], ["Ga", 0.5018, 0.835, 0.536], ["Ga", 0.4998, 0.3338, 0.5355], ["Ga", 0.666, 0.6678, 0.536], ["Ga", 0.8326, 0.9995, 0.5355], ["Ga", 0.6669, 0.1659, 0.5357], ["Ga", 0.8336, 0.501, 0.5355], ["Ga", 0.0002, 0.8328, 0.5348], ["Ga", 0.0006, 0.3329, 0.5348], ["N", 0.0, 0.5, 0.522], ["N", 0.1667, 0.8333, 0.522], ["N", 0.0, 0.0, 0.522], ["N", 0.1667, 0.3333, 0.522], ["N", 0.3333, 0.6667, 0.522], ["N", 0.3333, 0.1667, 0.522], ["N", 0.5, 0.5, 0.522], ["N", 0.6667, 0.8333, 0.522], ["N", 0.5, 0.0, 0.522], ["N", 0.6667, 0.3333, 0.522], ["N", 0.8333, 0.6667, 0.522], ["N", 0.8333, 0.1667, 0.522], ["Ga", 0.0, 0.5, 0.4808], ["Ga", 0.1667, 0.8333, 0.4808], ["Ga", 0.0, 0.0, 0.4808], ["Ga", 0.1667, 0.3333, 0.4808], ["Ga", 0.3333, 0.6667, 0.4808], ["Ga", 0.3333, 0.1667, 0.4808], ["Ga", 0.5, 0.5, 0.4808], ["Ga", 0.6667, 0.8333, 0.4808], ["Ga", 0.5, 0.0, 0.4808], ["Ga", 0.6667, 0.3333, 0.4808], ["Ga", 0.8333, 0.6667, 0.4808], ["Ga", 0.8333, 0.1667, 0.4808], ["N", 0.1667, 0.6667, 0.4673], ["N", 0.3333, 1.0, 0.4673], ["N", 0.1667, 0.1667, 0.4673], ["N", 0.3333, 0.5, 0.4673], ["N", 0.5, 0.8333, 0.4673], ["N", 0.5, 0.3333, 0.4673], ["N", 0.6667, 0.6667, 0.4673], ["N", 0.8333, 1.0, 0.4673], ["N", 0.6667, 0.1667, 0.4673], ["N", 0.8333, 0.5, 0.4673], ["N", 0.0, 0.8333, 0.4673], ["N", 1.0, 0.3333, 0.4673], ["Ga", 0.1667, 0.6667, 0.4262], ["Ga", 0.3333, 1.0, 0.4262], ["Ga", 0.1667, 0.1667, 0.4262], ["Ga", 0.3333, 0.5, 0.4262], ["Ga", 0.5, 0.8333, 0.4262], ["Ga", 0.5, 0.3333, 0.4262], ["Ga", 0.6667, 0.6667, 0.4262], ["Ga", 0.8333, 1.0, 0.4262], ["Ga", 0.6667, 0.1667, 0.4262], ["Ga", 0.8333, 0.5, 0.4262], ["Ga", 0.0, 0.8333, 0.4262], ["Ga", 1.0, 0.3333, 0.4262], ["N", 0.0, 0.5, 0.4127], ["N", 0.1667, 0.8333, 0.4127], ["N", 0.0, 0.0, 0.4127], ["N", 0.1667, 0.3333, 0.4127], ["N", 0.3333, 0.6667, 0.4127], ["N", 0.3333, 0.1667, 0.4127], ["N", 0.5, 0.5, 0.4127], ["N", 0.6667, 0.8333, 0.4127], ["N", 0.5, 0.0, 0.4127], ["N", 0.6667, 0.3333, 0.4127], ["N", 0.8333, 0.6667, 0.4127], ["N", 0.8333, 0.1667, 0.4127], ["Ga", 0.0, 0.5, 0.3716], ["Ga", 0.1667, 0.8333, 0.3716], ["Ga", 0.0, 0.0, 0.3716], ["Ga", 0.1667, 0.3333, 0.3716], ["Ga", 0.3333, 0.6667, 0.3716], ["Ga", 0.3333, 0.1667, 0.3716], ["Ga", 0.5, 0.5, 0.3716], ["Ga", 0.6667, 0.8333, 0.3716], ["Ga", 0.5, 0.0, 0.3716], ["Ga", 0.6667, 0.3333, 0.3716], ["Ga", 0.8333, 0.6667, 0.3716], ["Ga", 0.8333, 0.1667, 0.3716], ["N", 0.1667, 0.6667, 0.3581], ["N", 0.3333, 1.0, 0.3581], ["N", 0.1667, 0.1667, 0.3581], ["N", 0.3333, 0.5, 0.3581], ["N", 0.5, 0.8333, 0.3581], ["N", 0.5, 0.3333, 0.3581], ["N", 0.6667, 0.6667, 0.3581], ["N", 0.8333, 1.0, 0.3581], ["N", 0.6667, 0.1667, 0.3581], ["N", 0.8333, 0.5, 0.3581], ["N", 0.0, 0.8333, 0.3581], ["N", 1.0, 0.3333, 0.3581], ["H", 0.3333, 1.0, 0.3367], ["H", 0.1667, 0.1667, 0.3367], ["H", 0.3333, 0.5, 0.3367], ["H", 0.5, 0.8333, 0.3367], ["H", 0.6667, 0.6667, 0.3367], ["H", 0.6667, 0.1667, 0.3367], ["H", 0.8333, 0.5, 0.3367], ["H", 0.0, 0.8333, 0.3367], ["H", 1.0, 0.3333, 0.3367], ["Ga", 0.0013, 0.4953, 0.9988], ["Ga", 0.1589, 0.8296, 0.9985], ["Ga", 0.0001, 0.0035, 0.0008], ["Ga", 0.1731, 0.337, 0.0005], ["Ga", 0.3356, 0.6719, 0.9991], ["Ga", 0.3349, 0.1705, 0.9997], ["Ga", 0.4994, 0.4998, 0.0015], ["Ga", 0.6651, 0.8319, 0.0029], ["Ga", 0.5009, 0.0065, 0.0014], ["Ga", 0.6682, 0.3348, 0.9992], ["Ga", 0.8288, 0.6651, 0.9996], ["Ga", 0.8352, 0.1683, 0.0006], ["N", 0.1657, 0.6672, 0.012], ["N", 0.3272, 0.9973, 0.0119], ["N", 0.1679, 0.1658, 0.0141], ["N", 0.3378, 0.5092, 0.0141], ["N", 0.4993, 0.8375, 0.0137], ["N", 0.5014, 0.3348, 0.0143], ["N", 0.6663, 0.6657, 0.0144], ["N", 0.8317, 0.9995, 0.014], ["N", 0.6693, 0.1684, 0.0142], ["N", 0.8374, 0.5028, 0.0119], ["N", 0.9967, 0.8321, 0.0129], ["N", 0.0021, 0.3337, 0.0141], ["Ga", 0.1664, 0.6665, 0.0539], ["Ga", 0.3319, 0.9997, 0.0541], ["Ga", 0.1672, 0.1667, 0.0548], ["Ga", 0.3339, 0.5015, 0.0548], ["Ga", 0.4993, 0.8336, 0.0549], ["Ga", 0.5004, 0.3332, 0.0548], ["Ga", 0.6666, 0.666, 0.0553], ["Ga", 0.8338, 0.0007, 0.055], ["Ga", 0.6677, 0.1673, 0.0548], ["Ga", 0.834, 0.5002, 0.0539], ["Ga", 0.9996, 0.8329, 0.0543], ["Ga", 0.0006, 0.3336, 0.0547], ["N", 0.0, 0.5, 0.0681], ["N", 0.1667, 0.8333, 0.0681], ["N", 0.0, 0.0, 0.0681], ["N", 0.1667, 0.3333, 0.0681], ["N", 0.3333, 0.6667, 0.0681], ["N", 0.3333, 0.1667, 0.0681], ["N", 0.5, 0.5, 0.0681], ["N", 0.6667, 0.8333, 0.0681], ["N", 0.5, 0.0, 0.0681], ["N", 0.6667, 0.3333, 0.0681], ["N", 0.8333, 0.6667, 0.0681], ["N", 0.8333, 0.1667, 0.0681], ["Ga", 0.0, 0.5, 0.1092], ["Ga", 0.1667, 0.8333, 0.1092], ["Ga", 0.0, 0.0, 0.1092], ["Ga", 0.1667, 0.3333, 0.1092], ["Ga", 0.3333, 0.6667, 0.1092], ["Ga", 0.3333, 0.1667, 0.1092], ["Ga", 0.5, 0.5, 0.1092], ["Ga", 0.6667, 0.8333, 0.1092], ["Ga", 0.5, 0.0, 0.1092], ["Ga", 0.6667, 0.3333, 0.1092], ["Ga", 0.8333, 0.6667, 0.1092], ["Ga", 0.8333, 0.1667, 0.1092], ["N", 0.1667, 0.6667, 0.1227], ["N", 0.3333, 1.0, 0.1227], ["N", 0.1667, 0.1667, 0.1227], ["N", 0.3333, 0.5, 0.1227], ["N", 0.5, 0.8333, 0.1227], ["N", 0.5, 0.3333, 0.1227], ["N", 0.6667, 0.6667, 0.1227], ["N", 0.8333, 1.0, 0.1227], ["N", 0.6667, 0.1667, 0.1227], ["N", 0.8333, 0.5, 0.1227], ["N", 0.0, 0.8333, 0.1227], ["N", 1.0, 0.3333, 0.1227], ["Ga", 0.1667, 0.6667, 0.1639], ["Ga", 0.3333, 1.0, 0.1639], ["Ga", 0.1667, 0.1667, 0.1639], ["Ga", 0.3333, 0.5, 0.1639], ["Ga", 0.5, 0.8333, 0.1639], ["Ga", 0.5, 0.3333, 0.1639], ["Ga", 0.6667, 0.6667, 0.1639], ["Ga", 0.8333, 1.0, 0.1639], ["Ga", 0.6667, 0.1667, 0.1639], ["Ga", 0.8333, 0.5, 0.1639], ["Ga", 0.0, 0.8333, 0.1639], ["Ga", 1.0, 0.3333, 0.1639], ["N", 0.0, 0.5, 0.1773], ["N", 0.1667, 0.8333, 0.1773], ["N", 0.0, 0.0, 0.1773], ["N", 0.1667, 0.3333, 0.1773], ["N", 0.3333, 0.6667, 0.1773], ["N", 0.3333, 0.1667, 0.1773], ["N", 0.5, 0.5, 0.1773], ["N", 0.6667, 0.8333, 0.1773], ["N", 0.5, 0.0, 0.1773], ["N", 0.6667, 0.3333, 0.1773], ["N", 0.8333, 0.6667, 0.1773], ["N", 0.8333, 0.1667, 0.1773], ["Ga", 0.0, 0.5, 0.2185], ["Ga", 0.1667, 0.8333, 0.2185], ["Ga", 0.0, 0.0, 0.2185], ["Ga", 0.1667, 0.3333, 0.2185], ["Ga", 0.3333, 0.6667, 0.2185], ["Ga", 0.3333, 0.1667, 0.2185], ["Ga", 0.5, 0.5, 0.2185], ["Ga", 0.6667, 0.8333, 0.2185], ["Ga", 0.5, 0.0, 0.2185], ["Ga", 0.6667, 0.3333, 0.2185], ["Ga", 0.8333, 0.6667, 0.2185], ["Ga", 0.8333, 0.1667, 0.2185], ["N", 0.1667, 0.6667, 0.2319], ["N", 0.3333, 1.0, 0.2319], ["N", 0.1667, 0.1667, 0.2319], ["N", 0.3333, 0.5, 0.2319], ["N", 0.5, 0.8333, 0.2319], ["N", 0.5, 0.3333, 0.2319], ["N", 0.6667, 0.6667, 0.2319], ["N", 0.8333, 1.0, 0.2319], ["N", 0.6667, 0.1667, 0.2319], ["N", 0.8333, 0.5, 0.2319], ["N", 0.0, 0.8333, 0.2319], ["N", 1.0, 0.3333, 0.2319], ["H", 0.3333, 1.0, 0.2534], ["H", 0.1667, 0.1667, 0.2534], ["H", 0.3333, 0.5, 0.2534], ["H", 0.5, 0.8333, 0.2534], ["H", 0.6667, 0.6667, 0.2534], ["H", 0.6667, 0.1667, 0.2534], ["H", 0.8333, 0.5, 0.2534], ["H", 0.0, 0.8333, 0.2534], ["H", 1.0, 0.3333, 0.2534], ["O", 0.5077, 0.0169, 0.9615], ["Al", 0.1935, 0.1652, 0.7388], ["O", 0.053, 0.6962, 0.7137], ["Al", 0.3444, 0.6282, 0.7432], ["O", 0.442, 0.3745, 0.6779], ["Al", 0.951, 0.8738, 0.7473], ["O", 0.3114, 0.5059, 0.6679], ["Al", 0.6513, 0.7937, 0.8308], ["O", 0.0795, 0.8345, 0.8542], ["O", 0.6303, 0.8058, 0.9637], ["O", 0.9567, 0.2599, 0.7603], ["Al", 0.8891, 0.0887, 0.8477], ["Al", 0.5673, 0.124, 0.7602], ["N", 0.4952, 0.0083, 0.6322], ["Al", 0.1885, 0.516, 0.644], ["Al", 0.2487, 0.6105, 0.8825], ["Al", 0.2914, 0.2585, 0.8041], ["O", 0.8145, 0.7998, 0.8192], ["O", 0.5526, 0.6193, 0.8425], ["Al", 0.1689, 0.0233, 0.8508], ["O", 0.4301, 0.7133, 0.8838], ["N", 0.7312, 0.9101, 0.8622], ["Al", 0.8312, 0.84, 0.6519], ["O", 0.0188, 0.0022, 0.6258], ["Al", 0.1121, 0.4094, 0.8413], ["Al", 0.709, 0.229, 0.7013], ["N", 0.0898, 0.9886, 0.7218], ["Al", 0.1196, 0.8662, 0.6991], ["Al", 0.4089, 0.8508, 0.7921], ["O", 0.7504, 0.5462, 0.7677], ["O", 0.5051, 0.5046, 0.9617], ["O", 0.0385, 0.6476, 0.808], ["Al", 0.5086, 0.3066, 0.707], ["N", 0.2973, 0.6765, 0.7757], ["O", 0.6834, 0.6908, 0.6754], ["Sc", 0.1516, 0.2395, 0.8867], ["N", 0.1979, 0.3461, 0.9624], ["O", 0.8735, 0.183, 0.6285], ["O", 0.1591, 0.5964, 0.8504], ["O", 0.9202, 0.872, 0.9137], ["Al", 0.1635, 0.6603, 0.9453], ["O", 0.675, 0.0537, 0.7561], ["Al", 0.1798, 0.0063, 0.6472], ["O", 0.6967, 0.28, 0.7821], ["O", 0.494, 0.4925, 0.6301], ["O", 0.806, 0.6868, 0.9598], ["O", 0.4751, 0.8355, 0.671], ["Sc", 0.8974, 0.8536, 0.8716], ["Al", 0.6071, 0.8272, 0.8918], ["Al", 0.0376, 0.0733, 0.6942], ["O", 0.234, 0.0828, 0.8163], ["O", 0.1554, 0.6361, 0.6682], ["Al", 0.8772, 0.3445, 0.7779], ["O", 0.9717, 0.2657, 0.8575], ["Al", 0.335, 0.8469, 0.6518], ["O", 0.0141, 0.4916, 0.6277], ["Sc", 0.8474, 0.5548, 0.7306], ["O", 0.3725, 0.201, 0.9612], ["Al", 0.6405, 0.6606, 0.9464], ["O", 0.1631, 0.1509, 0.6671], ["O", 0.9647, 0.5067, 0.76], ["Al", 0.6538, 0.6478, 0.7134], ["O", 0.5916, 0.2204, 0.7281], ["O", 0.8414, 0.51, 0.6657], ["O", 0.9814, 0.9779, 0.9623], ["O", 0.043, 0.4889, 0.9598], ["Al", 0.6271, 0.977, 0.6522], ["O", 0.6662, 0.3164, 0.9622], ["O", 0.1714, 0.207, 0.7734], ["O", 0.1856, 0.3231, 0.8191], ["N", 0.0225, 0.0473, 0.8603], ["Al", 0.4336, 0.258, 0.8919], ["O", 0.3616, 0.2764, 0.7274], ["N", 0.9041, 0.3719, 0.704], ["O", 0.5075, 0.1821, 0.9111], ["Al", 0.6418, 0.4041, 0.7902], ["O", 0.8973, 0.0156, 0.671], ["Al", 0.5196, 0.8715, 0.9488], ["O", 0.8295, 0.7337, 0.7263], ["Sc", 0.4567, 0.5251, 0.8846], ["O", 0.0935, 0.2253, 0.7162], ["Al", 0.5204, 0.1811, 0.9466], ["O", 0.2374, 0.4456, 0.8718], ["Al", 0.9366, 0.9469, 0.7984], ["Al", 0.0862, 0.5624, 0.7018], ["Al", 0.1117, 0.5809, 0.7837], ["Al", 0.0128, 0.1499, 0.642], ["O", 0.2816, 0.1418, 0.8743], ["Al", 0.1421, 0.735, 0.837], ["Al", 0.2393, 0.9567, 0.7927], ["O", 0.0092, 0.2122, 0.9171], ["Sc", 0.8367, 0.3297, 0.651], ["Al", 0.5059, 0.1743, 0.6435], ["N", 0.1649, 0.3327, 0.6303], ["O", 0.5861, 0.8652, 0.8028], ["Sc", 0.996, 0.6702, 0.6476], ["O", 0.2689, 0.9414, 0.6758], ["N", 0.4742, 0.3647, 0.8031], ["N", 0.0438, 0.8785, 0.7812], ["N", 0.3439, 0.1723, 0.6312], ["Al", 0.0376, 0.3214, 0.9482], ["O", 0.6568, 0.4839, 0.7095], ["O", 0.8316, 0.6912, 0.6294], ["Al", 0.3476, 0.3454, 0.9475], ["O", 0.0255, 0.4049, 0.8033], ["Sc", 0.8745, 0.6676, 0.7995], ["O", 0.8762, 0.1762, 0.9625], ["O", 0.8366, 0.9174, 0.7651], ["O", 0.7206, 0.1287, 0.674], ["O", 0.585, 0.2578, 0.6774], ["Al", 0.7377, 0.9873, 0.7806], ["Al", 0.9684, 0.8268, 0.946], ["N", 0.4826, 0.6172, 0.7243], ["N", 0.1866, 0.5041, 0.7231], ["Sc", 0.328, 0.4366, 0.7057], ["Sc", 0.8671, 0.0311, 0.9341], ["O", 0.6649, 0.3227, 0.628], ["O", 0.6167, 0.6794, 0.9101], ["O", 0.168, 0.6374, 0.9101], ["O", 0.7331, 0.504, 0.8218], ["N", 0.3516, 0.3502, 0.9099], ["O", 0.6412, 0.9403, 0.9203], ["O", 0.0087, 0.8483, 0.6686], ["O", 0.2902, 0.8591, 0.8186], ["O", 0.1813, 0.8462, 0.628], ["Sc", 0.5008, 0.6806, 0.6556], ["Al", 0.3266, 0.3295, 0.6469], ["Sc", 0.654, 0.4923, 0.6596], ["Al", 0.047, 0.2481, 0.7921], ["N", 0.3994, 0.9978, 0.7734], ["Al", 0.0224, 0.3335, 0.7268], ["O", 0.3273, 0.677, 0.6277], ["O", 0.3421, 0.7296, 0.9596], ["N", 0.8926, 0.086, 0.8074], ["Al", 0.566, 0.469, 0.8344], ["N", 0.6803, 0.856, 0.6336], ["O", 0.5291, 0.4002, 0.8681], ["O", 0.1011, 0.7812, 0.9577]]}, "structure_after_r2scan": {"lattice_angstrom": [[9.567, 5.524, 0.0], [-9.567, 5.524, 0.0], [0.0, 0.0, 47.551]], "sites_fractional": [["Ga", 0.0005, 0.4961, 0.588], ["Ga", 0.17, 0.8343, 0.5884], ["Ga", 0.003, 0.9983, 0.5869], ["Ga", 0.1646, 0.331, 0.5906], ["Ga", 0.3349, 0.6689, 0.5889], ["Ga", 0.3338, 0.1662, 0.5914], ["Ga", 0.4992, 0.4994, 0.591], ["Ga", 0.6673, 0.8366, 0.594], ["Ga", 0.4986, 0.9995, 0.592], ["Ga", 0.666, 0.3316, 0.5887], ["Ga", 0.8296, 0.6701, 0.5902], ["Ga", 0.8378, 0.166, 0.5895], ["N", 0.1662, 0.6657, 0.576], ["N", 0.3351, 0.0013, 0.5762], ["N", 0.1699, 0.1677, 0.5758], ["N", 0.3332, 0.4999, 0.577], ["N", 0.5022, 0.8357, 0.5773], ["N", 0.5004, 0.334, 0.5767], ["N", 0.6636, 0.6684, 0.5775], ["N", 0.8336, 0.9978, 0.5765], ["N", 0.6687, 0.1648, 0.577], ["N", 0.8334, 0.5022, 0.5775], ["N", 0.0003, 0.8295, 0.5759], ["N", 0.0005, 0.332, 0.5752], ["Ga", 0.167, 0.6668, 0.535], ["Ga", 0.3344, 0.0011, 0.5356], ["Ga", 0.1681, 0.1677, 0.5353], ["Ga", 0.3333, 0.4997, 0.5358], ["Ga", 0.5013, 0.8344, 0.5362], ["Ga", 0.4993, 0.3334, 0.5357], ["Ga", 0.6656, 0.6674, 0.5362], ["Ga", 0.8322, 0.9991, 0.5356], ["Ga", 0.6666, 0.1656, 0.5358], ["Ga", 0.8332, 0.5007, 0.5356], ["Ga", 1.0, 0.8324, 0.535], ["Ga", 0.0003, 0.3326, 0.5349], ["N", 0.0, 0.5, 0.522], ["N", 0.1667, 0.8333, 0.522], ["N", 0.0, 0.0, 0.522], ["N", 0.1667, 0.3333, 0.522], ["N", 0.3333, 0.6667, 0.522], ["N", 0.3333, 0.1667, 0.522], ["N", 0.5, 0.5, 0.522], ["N", 0.6667, 0.8333, 0.522], ["N", 0.5, 0.0, 0.522], ["N", 0.6667, 0.3333, 0.522], ["N", 0.8333, 0.6667, 0.522], ["N", 0.8333, 0.1667, 0.522], ["Ga", 0.0, 0.5, 0.4808], ["Ga", 0.1667, 0.8333, 0.4808], ["Ga", 0.0, 0.0, 0.4808], ["Ga", 0.1667, 0.3333, 0.4808], ["Ga", 0.3333, 0.6667, 0.4808], ["Ga", 0.3333, 0.1667, 0.4808], ["Ga", 0.5, 0.5, 0.4808], ["Ga", 0.6667, 0.8333, 0.4808], ["Ga", 0.5, 0.0, 0.4808], ["Ga", 0.6667, 0.3333, 0.4808], ["Ga", 0.8333, 0.6667, 0.4808], ["Ga", 0.8333, 0.1667, 0.4808], ["N", 0.1667, 0.6667, 0.4673], ["N", 0.3333, 1.0, 0.4673], ["N", 0.1667, 0.1667, 0.4673], ["N", 0.3333, 0.5, 0.4673], ["N", 0.5, 0.8333, 0.4673], ["N", 0.5, 0.3333, 0.4673], ["N", 0.6667, 0.6667, 0.4673], ["N", 0.8333, 1.0, 0.4673], ["N", 0.6667, 0.1667, 0.4673], ["N", 0.8333, 0.5, 0.4673], ["N", 0.0, 0.8333, 0.4673], ["N", 1.0, 0.3333, 0.4673], ["Ga", 0.1667, 0.6667, 0.4262], ["Ga", 0.3333, 1.0, 0.4262], ["Ga", 0.1667, 0.1667, 0.4262], ["Ga", 0.3333, 0.5, 0.4262], ["Ga", 0.5, 0.8333, 0.4262], ["Ga", 0.5, 0.3333, 0.4262], ["Ga", 0.6667, 0.6667, 0.4262], ["Ga", 0.8333, 1.0, 0.4262], ["Ga", 0.6667, 0.1667, 0.4262], ["Ga", 0.8333, 0.5, 0.4262], ["Ga", 0.0, 0.8333, 0.4262], ["Ga", 1.0, 0.3333, 0.4262], ["N", 0.0, 0.5, 0.4127], ["N", 0.1667, 0.8333, 0.4127], ["N", 0.0, 0.0, 0.4127], ["N", 0.1667, 0.3333, 0.4127], ["N", 0.3333, 0.6667, 0.4127], ["N", 0.3333, 0.1667, 0.4127], ["N", 0.5, 0.5, 0.4127], ["N", 0.6667, 0.8333, 0.4127], ["N", 0.5, 0.0, 0.4127], ["N", 0.6667, 0.3333, 0.4127], ["N", 0.8333, 0.6667, 0.4127], ["N", 0.8333, 0.1667, 0.4127], ["Ga", 0.0, 0.5, 0.3716], ["Ga", 0.1667, 0.8333, 0.3716], ["Ga", 0.0, 0.0, 0.3716], ["Ga", 0.1667, 0.3333, 0.3716], ["Ga", 0.3333, 0.6667, 0.3716], ["Ga", 0.3333, 0.1667, 0.3716], ["Ga", 0.5, 0.5, 0.3716], ["Ga", 0.6667, 0.8333, 0.3716], ["Ga", 0.5, 0.0, 0.3716], ["Ga", 0.6667, 0.3333, 0.3716], ["Ga", 0.8333, 0.6667, 0.3716], ["Ga", 0.8333, 0.1667, 0.3716], ["N", 0.1667, 0.6667, 0.3581], ["N", 0.3333, 1.0, 0.3581], ["N", 0.1667, 0.1667, 0.3581], ["N", 0.3333, 0.5, 0.3581], ["N", 0.5, 0.8333, 0.3581], ["N", 0.5, 0.3333, 0.3581], ["N", 0.6667, 0.6667, 0.3581], ["N", 0.8333, 1.0, 0.3581], ["N", 0.6667, 0.1667, 0.3581], ["N", 0.8333, 0.5, 0.3581], ["N", 0.0, 0.8333, 0.3581], ["N", 1.0, 0.3333, 0.3581], ["H", 0.3333, 1.0, 0.3367], ["H", 0.1667, 0.1667, 0.3367], ["H", 0.3333, 0.5, 0.3367], ["H", 0.5, 0.8333, 0.3367], ["H", 0.6667, 0.6667, 0.3367], ["H", 0.6667, 0.1667, 0.3367], ["H", 0.8333, 0.5, 0.3367], ["H", 0.0, 0.8333, 0.3367], ["H", 1.0, 0.3333, 0.3367], ["Ga", 0.0005, 0.4941, 0.9988], ["Ga", 0.1584, 0.8286, 0.9985], ["Ga", 0.9997, 0.0028, 0.0006], ["Ga", 0.172, 0.3362, 0.0004], ["Ga", 0.3347, 0.6709, 0.9991], ["Ga", 0.3344, 0.1696, 0.9997], ["Ga", 0.4988, 0.4989, 0.0012], ["Ga", 0.6644, 0.8308, 0.0027], ["Ga", 0.5004, 0.0055, 0.0013], ["Ga", 0.6671, 0.3334, 0.9991], ["Ga", 0.8283, 0.6645, 0.9996], ["Ga", 0.8344, 0.167, 0.0005], ["N", 0.1652, 0.6663, 0.0121], ["N", 0.3271, 0.9967, 0.012], ["N", 0.1675, 0.1651, 0.0141], ["N", 0.3376, 0.5085, 0.014], ["N", 0.4988, 0.8367, 0.0137], ["N", 0.5009, 0.3343, 0.0144], ["N", 0.6657, 0.6648, 0.0144], ["N", 0.8312, 0.9984, 0.0139], ["N", 0.6686, 0.1673, 0.0142], ["N", 0.8366, 0.5018, 0.0119], ["N", 0.9965, 0.8313, 0.013], ["N", 0.0011, 0.3328, 0.0142], ["Ga", 0.1664, 0.6664, 0.0539], ["Ga", 0.3318, 0.9996, 0.054], ["Ga", 0.1671, 0.1666, 0.0546], ["Ga", 0.3339, 0.5014, 0.0546], ["Ga", 0.4991, 0.8335, 0.0548], ["Ga", 0.5003, 0.3334, 0.0547], ["Ga", 0.6665, 0.6658, 0.0551], ["Ga", 0.8335, 0.0005, 0.0548], ["Ga", 0.6675, 0.1672, 0.0547], ["Ga", 0.8339, 0.5, 0.0538], ["Ga", 0.9996, 0.833, 0.0543], ["Ga", 0.0003, 0.3335, 0.0546], ["N", 0.0, 0.5, 0.0681], ["N", 0.1667, 0.8333, 0.0681], ["N", 0.0, 0.0, 0.0681], ["N", 0.1667, 0.3333, 0.0681], ["N", 0.3333, 0.6667, 0.0681], ["N", 0.3333, 0.1667, 0.0681], ["N", 0.5, 0.5, 0.0681], ["N", 0.6667, 0.8333, 0.0681], ["N", 0.5, 0.0, 0.0681], ["N", 0.6667, 0.3333, 0.0681], ["N", 0.8333, 0.6667, 0.0681], ["N", 0.8333, 0.1667, 0.0681], ["Ga", 0.0, 0.5, 0.1092], ["Ga", 0.1667, 0.8333, 0.1092], ["Ga", 0.0, 0.0, 0.1092], ["Ga", 0.1667, 0.3333, 0.1092], ["Ga", 0.3333, 0.6667, 0.1092], ["Ga", 0.3333, 0.1667, 0.1092], ["Ga", 0.5, 0.5, 0.1092], ["Ga", 0.6667, 0.8333, 0.1092], ["Ga", 0.5, 0.0, 0.1092], ["Ga", 0.6667, 0.3333, 0.1092], ["Ga", 0.8333, 0.6667, 0.1092], ["Ga", 0.8333, 0.1667, 0.1092], ["N", 0.1667, 0.6667, 0.1227], ["N", 0.3333, 1.0, 0.1227], ["N", 0.1667, 0.1667, 0.1227], ["N", 0.3333, 0.5, 0.1227], ["N", 0.5, 0.8333, 0.1227], ["N", 0.5, 0.3333, 0.1227], ["N", 0.6667, 0.6667, 0.1227], ["N", 0.8333, 1.0, 0.1227], ["N", 0.6667, 0.1667, 0.1227], ["N", 0.8333, 0.5, 0.1227], ["N", 0.0, 0.8333, 0.1227], ["N", 1.0, 0.3333, 0.1227], ["Ga", 0.1667, 0.6667, 0.1639], ["Ga", 0.3333, 1.0, 0.1639], ["Ga", 0.1667, 0.1667, 0.1639], ["Ga", 0.3333, 0.5, 0.1639], ["Ga", 0.5, 0.8333, 0.1639], ["Ga", 0.5, 0.3333, 0.1639], ["Ga", 0.6667, 0.6667, 0.1639], ["Ga", 0.8333, 1.0, 0.1639], ["Ga", 0.6667, 0.1667, 0.1639], ["Ga", 0.8333, 0.5, 0.1639], ["Ga", 0.0, 0.8333, 0.1639], ["Ga", 1.0, 0.3333, 0.1639], ["N", 0.0, 0.5, 0.1773], ["N", 0.1667, 0.8333, 0.1773], ["N", 0.0, 0.0, 0.1773], ["N", 0.1667, 0.3333, 0.1773], ["N", 0.3333, 0.6667, 0.1773], ["N", 0.3333, 0.1667, 0.1773], ["N", 0.5, 0.5, 0.1773], ["N", 0.6667, 0.8333, 0.1773], ["N", 0.5, 0.0, 0.1773], ["N", 0.6667, 0.3333, 0.1773], ["N", 0.8333, 0.6667, 0.1773], ["N", 0.8333, 0.1667, 0.1773], ["Ga", 0.0, 0.5, 0.2185], ["Ga", 0.1667, 0.8333, 0.2185], ["Ga", 0.0, 0.0, 0.2185], ["Ga", 0.1667, 0.3333, 0.2185], ["Ga", 0.3333, 0.6667, 0.2185], ["Ga", 0.3333, 0.1667, 0.2185], ["Ga", 0.5, 0.5, 0.2185], ["Ga", 0.6667, 0.8333, 0.2185], ["Ga", 0.5, 0.0, 0.2185], ["Ga", 0.6667, 0.3333, 0.2185], ["Ga", 0.8333, 0.6667, 0.2185], ["Ga", 0.8333, 0.1667, 0.2185], ["N", 0.1667, 0.6667, 0.2319], ["N", 0.3333, 1.0, 0.2319], ["N", 0.1667, 0.1667, 0.2319], ["N", 0.3333, 0.5, 0.2319], ["N", 0.5, 0.8333, 0.2319], ["N", 0.5, 0.3333, 0.2319], ["N", 0.6667, 0.6667, 0.2319], ["N", 0.8333, 1.0, 0.2319], ["N", 0.6667, 0.1667, 0.2319], ["N", 0.8333, 0.5, 0.2319], ["N", 0.0, 0.8333, 0.2319], ["N", 1.0, 0.3333, 0.2319], ["H", 0.3333, 1.0, 0.2534], ["H", 0.1667, 0.1667, 0.2534], ["H", 0.3333, 0.5, 0.2534], ["H", 0.5, 0.8333, 0.2534], ["H", 0.6667, 0.6667, 0.2534], ["H", 0.6667, 0.1667, 0.2534], ["H", 0.8333, 0.5, 0.2534], ["H", 0.0, 0.8333, 0.2534], ["H", 1.0, 0.3333, 0.2534], ["O", 0.5057, 0.0138, 0.9616], ["Al", 0.1836, 0.1537, 0.7395], ["O", 0.0412, 0.6848, 0.7135], ["Al", 0.3352, 0.6173, 0.7439], ["O", 0.4349, 0.3666, 0.6784], ["Al", 0.941, 0.8646, 0.7477], ["O", 0.3031, 0.4936, 0.6679], ["Al", 0.6435, 0.7867, 0.8312], ["O", 0.0693, 0.825, 0.8547], ["O", 0.6269, 0.8021, 0.9637], ["O", 0.9463, 0.2504, 0.7611], ["Al", 0.8812, 0.0805, 0.8482], ["Al", 0.5582, 0.1141, 0.7608], ["N", 0.4895, 0.0018, 0.6322], ["Al", 0.1799, 0.5076, 0.6444], ["Al", 0.2422, 0.6045, 0.8826], ["Al", 0.2821, 0.2491, 0.8047], ["O", 0.8069, 0.7921, 0.8199], ["O", 0.546, 0.6129, 0.8429], ["Al", 0.1603, 0.0139, 0.8516], ["O", 0.4234, 0.7073, 0.8848], ["N", 0.7243, 0.9033, 0.8625], ["Al", 0.823, 0.8306, 0.6526], ["O", 0.0153, 0.9971, 0.6259], ["Al", 0.1049, 0.4021, 0.8416], ["Al", 0.6997, 0.2182, 0.7018], ["N", 0.0806, 0.978, 0.7221], ["Al", 0.1094, 0.8558, 0.6994], ["Al", 0.3999, 0.8428, 0.7926], ["O", 0.7397, 0.5363, 0.7682], ["O", 0.5033, 0.5021, 0.9616], ["O", 0.0289, 0.638, 0.8086], ["Al", 0.4997, 0.2962, 0.7075], ["N", 0.2891, 0.669, 0.7761], ["O", 0.6761, 0.6819, 0.676], ["Sc", 0.1443, 0.2322, 0.8861], ["N", 0.1948, 0.3418, 0.9624], ["O", 0.8658, 0.1748, 0.6287], ["O", 0.1501, 0.5874, 0.8508], ["O", 0.9131, 0.8662, 0.9141], ["Al", 0.16, 0.6571, 0.9452], ["O", 0.6648, 0.0429, 0.7564], ["Al", 0.1715, 0.9986, 0.6476], ["O", 0.6879, 0.2707, 0.7826], ["O", 0.4882, 0.4864, 0.6305], ["O", 0.8038, 0.6843, 0.96], ["O", 0.4671, 0.8288, 0.671], ["Sc", 0.8877, 0.8437, 0.8715], ["Al", 0.6013, 0.8213, 0.8919], ["Al", 0.0289, 0.0636, 0.6946], ["O", 0.2226, 0.0727, 0.8169], ["O", 0.1412, 0.6171, 0.669], ["Al", 0.8687, 0.3369, 0.7787], ["O", 0.9688, 0.2573, 0.8586], ["Al", 0.3303, 0.8433, 0.6515], ["O", 0.0056, 0.4846, 0.6276], ["Sc", 0.8371, 0.5454, 0.7316], ["O", 0.371, 0.1983, 0.9613], ["Al", 0.6385, 0.6581, 0.9462], ["O", 0.1547, 0.144, 0.6676], ["O", 0.956, 0.4988, 0.7607], ["Al", 0.6438, 0.637, 0.7141], ["O", 0.5823, 0.2103, 0.7285], ["O", 0.8317, 0.5003, 0.6659], ["O", 0.9791, 0.9743, 0.9624], ["O", 0.0409, 0.4858, 0.9599], ["Al", 0.6205, 0.969, 0.6525], ["O", 0.6635, 0.3126, 0.9622], ["O", 0.1621, 0.1979, 0.7738], ["O", 0.1774, 0.3144, 0.8198], ["N", 0.0137, 0.0379, 0.8609], ["Al", 0.4265, 0.2507, 0.8919], ["O", 0.351, 0.2632, 0.7275], ["N", 0.8943, 0.3607, 0.7044], ["O", 0.5032, 0.1773, 0.9111], ["Al", 0.6321, 0.3944, 0.7909], ["O", 0.8895, 0.0067, 0.6711], ["Al", 0.5163, 0.8682, 0.9485], ["O", 0.8191, 0.7234, 0.7271], ["Sc", 0.4497, 0.5189, 0.8849], ["O", 0.0829, 0.2136, 0.7169], ["Al", 0.5178, 0.1779, 0.9465], ["O", 0.2326, 0.441, 0.8722], ["Al", 0.9285, 0.9386, 0.7988], ["Al", 0.0738, 0.5488, 0.7028], ["Al", 0.1037, 0.573, 0.7844], ["Al", 0.0055, 0.1421, 0.6424], ["O", 0.2737, 0.1321, 0.8749], ["Al", 0.1324, 0.7258, 0.8375], ["Al", 0.2291, 0.9469, 0.7933], ["O", 0.0054, 0.2067, 0.9174], ["Sc", 0.8293, 0.3215, 0.6515], ["Al", 0.4993, 0.1674, 0.6438], ["N", 0.1563, 0.325, 0.6305], ["O", 0.578, 0.8582, 0.8035], ["Sc", 0.9892, 0.6607, 0.6485], ["O", 0.2586, 0.9303, 0.6759], ["N", 0.4648, 0.3558, 0.8035], ["N", 0.034, 0.8685, 0.7814], ["N", 0.337, 0.1656, 0.6317], ["Al", 0.0342, 0.3166, 0.9482], ["O", 0.6474, 0.4736, 0.7101], ["O", 0.8273, 0.6856, 0.6297], ["Al", 0.3445, 0.3418, 0.9473], ["O", 0.017, 0.3964, 0.8041], ["Sc", 0.8657, 0.6588, 0.8], ["O", 0.8739, 0.1718, 0.9626], ["O", 0.8283, 0.9096, 0.7657], ["O", 0.7118, 0.1197, 0.6743], ["O", 0.5758, 0.2476, 0.6778], ["Al", 0.7296, 0.9798, 0.7812], ["Al", 0.9657, 0.8237, 0.9459], ["N", 0.4714, 0.6054, 0.7243], ["N", 0.1761, 0.4918, 0.7241], ["Sc", 0.316, 0.4236, 0.7063], ["Sc", 0.8636, 0.0256, 0.9337], ["O", 0.6583, 0.3142, 0.6282], ["O", 0.6137, 0.6751, 0.9101], ["O", 0.1622, 0.6337, 0.9102], ["O", 0.7234, 0.4953, 0.8222], ["N", 0.3456, 0.3439, 0.9099], ["O", 0.6373, 0.9359, 0.9202], ["O", 0.0005, 0.841, 0.6689], ["O", 0.2802, 0.8494, 0.8192], ["O", 0.1748, 0.8383, 0.6282], ["Sc", 0.4917, 0.6714, 0.6571], ["Al", 0.3179, 0.3236, 0.6478], ["Sc", 0.6446, 0.4836, 0.6602], ["Al", 0.0381, 0.239, 0.7928], ["N", 0.3904, 0.9905, 0.7743], ["Al", 0.0112, 0.3207, 0.7276], ["O", 0.3186, 0.6701, 0.6283], ["O", 0.3393, 0.7267, 0.9596], ["N", 0.8837, 0.077, 0.808], ["Al", 0.5569, 0.4615, 0.8345], ["N", 0.6723, 0.8465, 0.634], ["O", 0.5212, 0.3925, 0.8682], ["O", 0.0988, 0.7785, 0.9581]]}, "definitions": "The barrier for holes is the channel's valence edge less the insulator's, and that for electrons is the insulator's conduction edge less the channel's. By our own rule, the glass's valence edge passes over one filled level for every 20 anions, which in oxides usually puts it 0.2 to 0.7 eV under the highest, and with nitrogen can put it further. Its conduction edge passes over up to as many empty levels that are spread over fewer than ten atoms.", "run_times": ["r²SCAN and HSE06 on the channel's crystal (4 atoms): 11 s on 16 vCPUs (Intel Xeon).", "melt, quench and vibrations of the glass with PET-MAD, 6 runs (130 atoms): 1,307 to 3,997 s each on 4 vCPUs (AMD EPYC, Intel Xeon).", "r²SCAN relaxation of the glass in the DFT code, 6 runs (130 atoms): 165 to 505 s each on 16 vCPUs (Intel Xeon).", "levels of the glass in the DFT code, once with HSE06 and twice with dielectric-dependent PBE0, 6 runs (130 atoms): 205 to 364 s each on 16 vCPUs (AMD EPYC, Intel Xeon).", "melt and quench of the insulator on the channel with PET-MAD, 10 runs (306 atoms): 1,041 to 4,025 s each on 16 vCPUs (AMD EPYC, Intel Xeon).", "r²SCAN relaxation of the stack in the DFT code, 10 runs (396 atoms): 287 to 646 s each on 16 vCPUs (AMD EPYC, Intel Xeon)."]}